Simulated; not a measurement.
{"formula": "KGeClF2", "space_group": "P2_1/m", "property": "refractive index and optical absorption", "method": {"name": "r²SCAN by independent particles, moved to HSE06's gap, without excitons, local fields, phonons or spin–orbit coupling", "program": "dft", "known_error": "In our tests on 54 crystals with direct gaps over 1.2 eV, it missed the refractive index measured below the gap by 3% on average, while Abbe numbers were about a quarter too high, and absorption near the edge was often only half the measured."}, "notes": ["The onsets rest on HSE06's gap, which is too narrow in such halides, and leave out excitons, which lower a real edge and so take back part of that error. In our tests on five, that gap lay from 1.5 eV under the measured edge of absorption to 0.3 above it.", "Coordinates of k are in the reciprocal axes of the conventional cell.", "The remaining notes are on the crystal's structure and ground state.", "The gap of a halide in r²SCAN is typically 25 to 35% too narrow, by our tests."], "structure": {"cell": {"a": 5.576, "b": 5.947, "c": 7.037, "beta": 107.2}, "sites": [["K", "2e", 0.1196, 0.25, 0.3229], ["Ge", "2e", 0.3737, 0.25, 0.8673], ["Cl", "2e", 0.7887, 0.25, 0.8327], ["F", "4f", 0.2653, 0.0317, 0.6784]], "relaxed_in": "r²SCAN", "starting_structure": "a calculated one, made by putting other elements into a structure from the Materials Project or the Crystallography Open Database and relaxing it with the learned potential PET-OMat"}, "values": {"refractive_index_at_long_wavelengths": 1.67, "electronic_permittivity": 2.79, "refractive_index_at_589_nm": 1.71, "refractive_index_at_589_nm_by_polarisation": {"perpendicular to the ab plane": 1.58, "along b": 1.66, "along a": 1.88}, "birefringence_at_long_wavelengths": 0.253, "birefringence_at_589_nm": 0.298, "abbe_number": 23, "onset_of_direct_absorption_at_1_per_μm_eV": 4.71, "onset_above_band_gap_eV": 0.04, "onset_of_direct_absorption_at_10_per_μm_eV": 4.75, "direct_absorption_at_589_nm_per_μm": 0, "efficiency_of_an_ideal_solar_cell_0.5_μm_thick_by_direct_absorption_percent": 0.0}, "ground_state": {"method": "r²SCAN", "program": "dft", "energy_above_hull_meV_per_atom": 52, "magnetic_order": "none"}, "notes_on_the_results": {"notes": ["Every transition is moved up by 0.59 eV, which makes the least direct gap 4.71 eV, as in HSE06. The band gap in HSE06 is 4.67 eV, and without phonons nothing is absorbed between the two.", "The transition across r²SCAN's least direct gap, at the zone-boundary point k = (0.5, 0, −0.5), is allowed: its Kane energy 2|p|²/m is 1.38 eV, as a mean over polarisations.", "Some polarisation reaches 1 per μm at 4.71 eV, and at 5.38 eV all of them do, a spread of 0.67 eV. The first polarisation lies along b and the last nearly perpendicular to the ab plane, 90° apart.", "Up to 12 eV, the mean ε₂, smoothed by 0.1 eV, has 5 peaks, of which the lowest in energy and the most prominent are 4.4 at 5.2 eV, 1.9 at 6.8 eV, 2.1 at 9.8 eV and 2.3 at 11.2 eV."]}, "run_times": {"this_property": ["HSE06 single point with band energies (10 atoms, 24 k-points, bands at 5 k-points): 13 s on 16 vCPUs (Intel Xeon).", "r²SCAN single point with independent-particle optics (10 atoms, 80 k-points, 87 bands, k·p interpolation between the k-points): 26 s on 4 vCPUs (AMD EPYC).", "r²SCAN single point with independent-particle optics (10 atoms, 80 k-points, 1 k-point for the optics, 22 empty bands): 11 s on 4 vCPUs (AMD EPYC).", "Together these used 5.9 vCPU-minutes."]}}